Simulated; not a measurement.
{"formula": "GeN2", "space_group": "Pa-3", "property": "core-level shift in X-ray photoemission", "of": {"line": "Ge 3d", "reference": "germanium, in space group 227"}, "method": {"name": "r²SCAN without spin–orbit coupling, with a core electron taken out of one atom in a supercell of 96 atoms, and the valence electrons relaxed (ΔSCF). Our own script subtracts the reference crystal's result", "program": "VASP 6.6.1, with our DFT code and pydefect 0.10.1 for a charged supercell's images", "known_error": "In our tests on 31 lines of mostly covalent crystals with a gap and no oxygen or halogen, it missed the measured shifts by 0.3 eV on average, usually too high, and by about 0.9 in diamond, AlN and ZnS, while in ionic oxides most shifts were about 1 eV too high."}, "notes": ["The hole leaves the supercell charged. The screening part includes a correction of +0.33 eV for its periodic images, with the electrons' permittivity of 6.7 that our DFT code gives in r²SCAN.", "Counted from the valence band's top, as the known error's measurements of such crystals are too, a shift tells as much of that top as of the atom's charge. Counted from the Fermi level, as most spectra are, the line would lie higher by up to that top's real distance from the conduction band. The top is r²SCAN's, whose error differs between kinds of state, so a small shift between two crystals with unlike tops may be the functional's.", "The reference is counted from its valence band's top, so the shift is higher than it would be from its Fermi level, by up to its gap. The reference's hole is corrected for its periodic images, and that is subtracted with it.", "A positive shift is a higher binding energy than the reference's. The initial-state part is from the level's depth in the ground state, and the screening part is positive where the hole is screened less well than in the reference. Satellites, vibrations and surfaces are left out.", "The level's depth is from the crystal's own cell, and the screening part from two runs of the supercell with the same settings, with the hole and without. There the hole's atom is a species of its own, and the others may have softer PAW files.", "The reference was calculated at its measured structure.", "The remaining notes are on the crystal's structure and ground state.", "The gap in r²SCAN is typically 20 to 30% too narrow, by our tests."], "values": {"binding_energy_from_the_valence_band_top_eV": 29.86, "binding_energy_shift_eV": 0.5, "initial_state_part_eV": 0.15, "screening_part_eV": 0.35, "counted_from": "the valence band's top", "reference_counted_from": "the valence band's top"}, "structure": {"cell": {"a": 4.678}, "sites": [["Ge", "4a", 0, 0, 0], ["N", "8c", 0.4103, 0.4103, 0.4103]], "relaxed_in": "r²SCAN", "starting_structure": "a calculated one from the Open Quantum Materials Database"}, "ground_state": {"method": "r²SCAN", "program": "our DFT code", "energy_above_hull_meV_per_atom": 325, "magnetic_order": "none"}, "run_times": {"this_property": ["Our DFT code, r²SCAN DFPT permittivity and Born charges with their ground state, 2 runs (further k-points of its own for the field's response): 6 s (2 atoms, 9×9×9 k-mesh) and 14 s (12 atoms, 5×5×5 k-mesh) on 4 vCPUs.", "pydefect, image-charge correction, 2 runs: 1 to 3 s each on 4 vCPUs.", "Its runs, timed or not, include those on its reference."]}}